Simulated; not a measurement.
{"series": "Knocking atoms off fluorinated α-Al₂O₃(0001), with 15.3 bridging F per nm², along the normal", "what_changes": "the kicked atoms", "about": "These values are gathered from the members' own records, and the series may have further members that aren't given here. A pair of members is compared in the methods that have both. The methods disagree on it if two put it in opposite orders, each by more than any stated margin, and it's otherwise too close to tell if one is within that margin. Signs are counted likewise. A percentage is null where the mean size is within the margin. Agreement between methods doesn't show that they're right.", "quantities": [{"quantity": "the least kick that takes it off, in eV", "methods_and_checks": ["Molecular dynamics in r²SCAN in VASP, on few k-points, with each threshold found to within 3%. Where surfaces are compared, each has one site, chosen for its few bonds to the host, and beside a foreign atom if any is. It needn't be the easiest site. A group's atoms all get the same velocity, and the threshold for a recoil of just one of them could be quite different. A sample was searched again in other functionals. Three thresholds in r²SCAN were checked against electron-beam damage. A threshold's largest part is the energy to free an atom, which was checked by 24 elements' cohesive energies, without zero-point or spin–orbit terms. In r²SCAN those are a mean of 0.36 eV (6%) off, and the differences between elements 0.51 eV (25%), of which 94% have the right sign. The three thresholds meet the marks that were set beforehand, and those differences miss theirs, of 20%. Neither check has a surface of this sort, so it's unchecked."], "members": [{"member": "Al from atom 63, with 6 bonds to O", "note": "AlF₃ leaves. It probably has to squeeze past another atom.", "r²SCAN": 16.5}, {"member": "Al from atom 98, with 6 bonds to F and O", "note": "AlF₃ leaves. Its own record lists doubts.", "r²SCAN": 6.21}, {"member": "AlF from atom 98, with 6 bonds to Al, F and O", "note": "AlF₃ leaves. Its own record lists doubts.", "r²SCAN": 7.06}, {"member": "AlF₃ from atom 98, with 6 bonds to Al and O", "note": "Its own record lists doubts.", "r²SCAN": 6.4}, {"member": "F from atom 105, with 2 bonds to Al", "r²SCAN": 9.23}, {"member": "O from atom 70, with 4 bonds to Al", "note": "It probably has to squeeze past another atom.", "r²SCAN": 22.6}]}, {"quantity": "the frozen removal energy, in eV", "methods_and_checks": ["In VASP, on few k-points. The energy to take the kicked atoms far away with every atom frozen, theirs and the slab's, as single points on the r²SCAN structure. The slab and the free atoms are each neutral, and each the lowest that a few starting spins led to. The other methods start from r²SCAN's electronic states, and only rVV10 has long-range dispersion. Nothing relaxes, so it's more than a desorption energy. It can't be measured."], "members": [{"member": "Al from atom 63, with 6 bonds to O", "r²SCAN": 17.98, "r²SCAN+rVV10": 18.18, "PBEsol": 17.43, "RPBE": 15.77, "HSE06": 18.43}, {"member": "Al from atom 98, with 6 bonds to F and O", "note": "Its own record lists doubts.", "r²SCAN": 19.0, "r²SCAN+rVV10": 19.16, "PBEsol": 18.35, "RPBE": 16.65, "HSE06": 19.45}, {"member": "AlF from atom 98, with 6 bonds to Al, F and O", "note": "Its own record lists doubts.", "r²SCAN": 13.89, "r²SCAN+rVV10": 14.15, "PBEsol": 13.05, "RPBE": 11.33, "HSE06": 13.98}, {"member": "AlF₃ from atom 98, with 6 bonds to Al and O", "note": "Its own record lists doubts.", "r²SCAN": 9.1, "r²SCAN+rVV10": 9.52, "PBEsol": 8.39, "RPBE": 6.57, "HSE06": 8.51}, {"member": "F from atom 105, with 2 bonds to Al", "r²SCAN": 7.85, "r²SCAN+rVV10": 7.93, "PBEsol": 7.97, "RPBE": 7.18, "HSE06": 7.55}, {"member": "O from atom 70, with 4 bonds to Al", "r²SCAN": 10.41, "r²SCAN+rVV10": 10.53, "PBEsol": 10.42, "RPBE": 9.33, "HSE06": 9.94}], "agreement": {"margin": 0.1, "all methods": {"on_each_member's_sign": {"agree": 6, "disagree": 0}, "on_each_pair's_order": {"agree": 14, "disagree": 1}}, "r²SCAN+rVV10 against r²SCAN": {"on_each_member's_sign": {"agree": 6, "disagree": 0}, "on_each_pair's_order": {"agree": 15, "disagree": 0}, "mean_difference": 0.207, "mean_absolute_difference_as_percent_of_the_mean_size": 1.6, "mean_absolute_difference_in_changes_between_members_as_percent_of_their_mean_size": 2.5}, "PBEsol against r²SCAN": {"on_each_member's_sign": {"agree": 6, "disagree": 0}, "on_each_pair's_order": {"agree": 15, "disagree": 0}, "mean_difference": -0.437, "mean_absolute_difference_as_percent_of_the_mean_size": 3.7, "mean_absolute_difference_in_changes_between_members_as_percent_of_their_mean_size": 8.2}, "RPBE against r²SCAN": {"on_each_member's_sign": {"agree": 6, "disagree": 0}, "on_each_pair's_order": {"agree": 14, "disagree": 1}, "mean_difference": -1.9, "mean_absolute_difference_as_percent_of_the_mean_size": 14.6, "mean_absolute_difference_in_changes_between_members_as_percent_of_their_mean_size": 16.2}, "HSE06 against r²SCAN": {"on_each_member's_sign": {"agree": 6, "disagree": 0}, "on_each_pair's_order": {"agree": 15, "disagree": 0}, "mean_difference": -0.0617, "mean_absolute_difference_as_percent_of_the_mean_size": 3.0, "mean_absolute_difference_in_changes_between_members_as_percent_of_their_mean_size": 9.7}}}]}